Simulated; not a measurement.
{"formula": "Ni4B3", "space_group": "C2/c", "property": "relaxed structure and formation energy", "method": {"name": "r²SCAN", "program": "dft", "known_error": "On alloys and other crystals with few anions or none in our tests, it missed measured formation enthalpies by 0.05 eV per atom and volumes by 1.5% on average."}, "notes": ["A learned potential took the relaxation's first steps, and DFT finished it. No distortion of lower symmetry was looked for, except any that an order of spins or orbitals brings, so the crystal may be unstable against one.", "The hull is built from a list of measured and predicted phases of these elements, in the same method. Most of those were relaxed by a learned potential and then loosely by DFT, which in a few left the potential's cell as it was.", "In our tests the cohesive energies of 22 transition metals missed by 0.4 eV per atom on average, and a compound carries its elements' errors in proportion.", "The states at the Fermi level are averaged over about 0.1 eV.", "A label such as Ni1 counts that element's sites, in the structure's order.", "The formation energy is relative to ferromagnetic fcc Ni and α-rhombohedral B."], "structure": {"cell": {"a": 6.302, "b": 4.856, "c": 7.795, "beta": 101.69}, "sites": [["Ni", "8f", 0.0455, 0.2479, 0.4959], ["Ni", "8f", 0.207, 0.4287, 0.7914], ["B", "4e", 0, 0.9191, 0.25], ["B", "8f", 0.2353, 0.0759, 0.9399]], "relaxed_in": "r²SCAN", "before_relaxation": {"source": "a measured one from the Crystallography Open Database", "space_group": "C2/c", "cell": {"a": 6.428, "b": 4.88, "c": 7.819, "beta": 103.31}, "sites": [["Ni", "8f", 0.0442, 0.2481, 0.4835], ["Ni", "8f", 0.2024, 0.4305, 0.7864], ["B", "4e", 0, 0.9358, 0.25], ["B", "8f", 0.2324, 0.077, 0.9396]]}}, "values": {"formation_energy_eV_per_atom": -0.279, "energy_above_hull_meV_per_atom": 0, "cohesive_energy_eV_per_atom": 5.59, "band_gap_eV": 0.0, "states_at_fermi_level_per_eV_per_atom": 0.39, "unenhanced_sommerfeld_coefficient_mJ_per_K2_per_mol_of_atoms": 0.92, "density_g_per_cm3": 7.6, "volume_Å3_per_atom": 8.34, "magnetic_order": "none", "dimensions_of_bonding": 3, "is_polar": false, "nearest_neighbours_Å": {"B–B": 1.87, "Ni–B": 2.04}, "neighbours": {"Ni1": "6 B at 2.08 to 2.47 Å and 8 Ni at 2.48 to 2.67 Å", "Ni2": "5 B at 2.04 to 2.12 Å and 8 Ni at 2.48 to 2.67 Å", "B1": "2 B at 1.87 Å (179° apart) and 8 Ni at 2.07 to 2.47 Å", "B2": "2 B at 1.87 and 1.92 Å and 7 Ni at 2.04 to 2.11 Å"}, "lowest_mixture_of_other_formulas": [{"formula": "NiB", "space_group": "Cmcm", "share_of_atoms": 0.571, "formation_energy_eV_per_atom": -0.245, "structure_is_from": "the Materials Project"}, {"formula": "Ni2B", "space_group": "I4/mcm", "share_of_atoms": 0.429, "formation_energy_eV_per_atom": -0.288, "structure_is_from": "the Materials Project"}], "energy_above_that_mixture_meV_per_atom": -16}, "measured": ["Measured at an unlisted temperature: a = 6.428 Å, b = 4.880 Å, c = 7.819 Å and β = 103.31° (Acta Chemica Scandinavica, 1967; COD 1510942). The relaxed volume is 2.1% smaller. In the measured cell, the relaxed fractional coordinates put every atom within 0.10 Å of its measured place.", "Measured: density 7.43 g/cm³ (monoclinic, theoretical density from lattice).", "Measured on Ni4B3 (orthorhombic, Pnma): formation enthalpy -179.1 kJ/mol (298 K).", "Measured on Ni4B3 (orthorhombic, Pnma): formation enthalpy -0.2652 eV/atom (298 K).", "Measured: volume 8.52 Å³/atom (diffraction)."], "notes_on_the_results": {"notes": ["Another structure of this formula, a measured one (COD 1510943) in space group Pnma, lies 3 meV per atom below the crystal, which counts as a tie, and its volume is about 2% smaller.", "The relaxed crystal is itself among the listed phases, one from the Materials Project, and the Materials Project or the COD lists a sample in its space group.", "No lower state came from starting with parallel spins."]}, "run_times": {"relaxation_and_ground_state": ["r²SCAN single point, 3 runs (14 atoms): from 36 s (288 k-points, light settings) to 72 s (75 k-points, spin-polarised) on 4 vCPUs (Intel Xeon), summing to 2.8 min.", "r²SCAN single point, 2 runs (14 atoms): 19 s (845 k-points) and 24 s (288 k-points, spin-polarised, light settings) on 16 vCPUs (AMD EPYC).", "r²SCAN relaxation (14 atoms, 300 k-points, 7 steps): 54 s on 16 vCPUs (AMD EPYC).", "r²SCAN single point with band energies (14 atoms, 400 k-points, bands at 539 k-points): 47 s on 16 vCPUs (Intel Xeon).", "Together these used 50 vCPU-minutes."]}}